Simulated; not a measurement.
{"fragment": "Mo(NH)F5", "formula": "MoHNF5", "face": "β-Mo₂N(001)", "about": "Part of a network of reactions for the thermal atomic layer deposition of Mo2N on itself. The slab was cut from the crystal at rev-vdW-DF2's lattice (a = 4.244, c = 7.987 Å), and is 10.3 Å thick, with its lowest 67% of atoms held and Mo and N outermost. In rev-vdW-DF2 it had the lowest surface energy of 12 endings with the film's own formula, of 8 low-index faces that aren't polar, each in its smallest cell. In rev-vdW-DF2's tests of this slab with Cl, CO and an adatom, a finer k-mesh than the energies' moved an energy of adsorption by up to 0.03 eV (1.3%), a wider cell (where the site was the same) by 0.01 eV (0.4%), and more held layers by 0.01 eV (0.6%), where the percentages are of those energies' mean size. In rev-vdW-DF2 3.5% of the bulk crystal's phonon modes are imaginary, down to 125i cm⁻¹, so it may distort, though this slab didn't. By that functional's static energies this ending would take up more N wherever the film is stable, so a lone fragment here binds to a face that would probably be partly covered. Vibrations are taken on a rigid slab, so by the reduced mass the stretch of a bond to one of its N, other than H's, can be a quarter or more too low. The film is taken to be this form of the crystal, though it may grow in another, or be amorphous.", "method": "Plane-wave PAW DFT. rev-vdW-DF2 made the structures and vibrations, from starts that learned potentials proposed, and r²SCAN+rVV10, optB88-vdW and RPBE are single points on those structures. optB88-vdW is close kin to rev-vdW-DF2, so their agreement shows little, and RPBE has no dispersion, so it binds large fragments too weakly. A star marks what is adsorbed. Each fragment is alone in its cell on a clean face, where a film that grows is crowded and rough. Energies are electronic, with no zero-point energy unless they say so. The slab is Mo72N36, with its lowest 72 atoms held, in a cell of 1.08 nm² by 27.5 Å, with a dipole correction. Its k-mesh is 2×2 shifted for structures and 3×3 shifted for energies, which are extrapolated from a Gaussian smearing of 0.2 eV. Each energy had a search for lower electronic states. rev-vdW-DF2's also tested for a magnet, and the other methods have spin only where it found one. Free molecules and solids were relaxed in rev-vdW-DF2 too, in cells and meshes of their own, and each method has one cutoff for them and the slab. Atoms count as bonded within 1.22 times the sum of their covalent radii plus 0.1 Å, and hollows of different stacking aren't told apart. Wavenumbers are with the slab held still, so by the reduced mass the stretch of a bond to one of its atoms is too low, by up to about half where that atom is much the lighter.", "search": "The learned potential PET-MAD relaxed 112 starts, which were made by docking it at random sites. It then tried 96 changes to the lowest. Another learned potential relaxed 144 more starts. DFT relaxed 5 of the proposed structures.", "known_errors": ["Against 9 binding energies of H, O and small molecules on Ru, Rh and Ir, derived from measurements, the mean absolute error was 0.33 eV (29% of the mean size) in rev-vdW-DF2, 0.49 (43%) in r²SCAN+rVV10, 0.33 (29%) in optB88-vdW and 0.29 (25%) in RPBE. In rev-vdW-DF2, all of them were too strong. RPBE's error is mostly that of NH₃ and two alkanes, which it binds too weakly or not at all. In rev-vdW-DF2, 7 differences between them of over 0.2 eV (0.61 on average) were 25% off, and 100% had the right sign. So rev-vdW-DF2 missed our pass mark (0.2 eV and 25%, with differences under 50% off and 85% right in sign). Trends between faces are barely tested. No measured case had a halogen, a precursor or a large ligand, or was on Mo or a compound.", "In all 26 whole reactions that were checked against tabulated enthalpies (of metal halides, carbonyls and RuO₄), all four methods put the way from the gaseous precursor to the film too far uphill, by a mean 1.6 to 1.9 eV a molecule (47% to 57% of the mean size). Their spread doesn't show this error, and how it's shared among the steps is unknown.", "A random 75 early fragments were searched again, about three times as hard and from another seed. In rev-vdW-DF2 that found a state over 0.1 eV lower (3% of a mean formation energy) in 6 of them, by at most 0.8 eV. The larger ones among them had had about 50 to 65 starts on PET-MAD, where later ones have 112."], "first_starts_that_became_something_else_on_PET-MAD": {"Mo(NH)F4* + F*": 13, "MoF5* + NH*": 3, "Mo(NH)F3* + 2 F*": 2, "MoNF5* + H*": 2}, "formation_energy_eV": {"reaction": "Mo(solid) + 5 HF(g) + NH3(g) → Mo(NH)F5* + 3.5 H2(g)", "rev-vdW-DF2": -4.98, "r²SCAN+rVV10": -5.89, "optB88-vdW": -5.59, "RPBE": -3.24, "range": "2.65 eV, 54% of their mean size (0.91 eV without RPBE)", "signs": "agree"}, "in_rev-vdW-DF2": {"bonded": "Mo to 2 Mo; F to 1 Mo (×3); N to 1 Mo", "bonds_to_the_slab_Å": {"Mo1–Mo(s)": [3.06, 3.44], "F2–Mo(s)": [2.02], "F4–Mo(s)": [2.07], "F6–Mo(s)": [2.05], "N7–Mo(s)": [2.06]}, "own_bonds_Å": {"Mo1–F2": 2.16, "Mo1–F3": 1.87, "Mo1–F4": 2.06, "Mo1–F5": 1.9, "Mo1–F6": 2.24, "Mo1–N7": 1.85, "N7–H8": 1.03}, "bader_charge_e": -1.61, "bader_charges_e": {"Mo1": 2.32, "F2": -0.68, "F3": -0.56, "F4": -0.67, "F5": -0.58, "F6": -0.7, "N7": -1.11, "H8": 0.38}, "work_function_eV": {"clean": 4.15, "with_it": 5.39}, "d_band_centre_of_the_bonded_atoms_when_clean_eV": -0.3, "moment_of_the_cell_μB": 0.65, "largest_move_of_a_slab_atom_Å": 0.14, "wavenumbers_cm-1": "51 56 87 118 151 164 179 197 218 242 260 273 307 376 376 441 484 491 553 585 642 725 886 3309", "poses_and_their_eV_above_it_on_the_structures_mesh": [["Mo to 2 Mo; F to 1 Mo (×3); N to 1 Mo", 0.0], ["Mo to 4 Mo and 1 N; F to 1 Mo (×4); N to 2 Mo", 0.14], ["Mo to 4 Mo and 1 N; F to 1 Mo (×4); N to 2 Mo", 0.24], ["Mo to 4 Mo and 1 N; F to 1 Mo (×3); N to 2 Mo", 0.24], ["Mo to 3 Mo and 1 N; F to 1 Mo (×3); N to 1 Mo", 0.27]], "structure_Å": "Mo1 0.00 0.00 2.41; F2 1.16 1.66 1.67; F3 0.53 1.07 3.84; F4 -1.65 -1.04 1.73; F5 -0.47 -1.19 3.80; F6 -1.49 1.56 1.82; N7 1.29 -1.24 1.92; H8 1.57 -2.00 2.55; Mo(s) -1.71 -1.16 -0.34; Mo(s) 1.25 -1.14 -0.14; Mo(s) 1.28 1.81 -0.34; Mo(s) -1.71 1.81 -0.21"}, "doubts": ["Some of these results are doubtful; see the notes after them."], "notes_on_the_results": {"doubts": ["It has a moment in r²SCAN+rVV10 that differs from rev-vdW-DF2's by over 2 μB, so that energy may include the slab's own magnetism."]}, "run_times": ["a search for a fragment's poses with the learned potential PET-MAD (116 atoms): 853 s on 16 vCPUs (AMD EPYC).", "relaxations with a learned potential, and not DFT (116 atoms): 12 s on one shared H100.", "rev-vdW-DF2 relaxation of a slab, 6 runs (108 to 116 atoms): 56 to 413 s each on 16 vCPUs (AMD EPYC, Intel Xeon).", "rev-vdW-DF2 single point on a slab, with a search for lower electronic states, 2 runs (108 atoms): 31 to 1,487 s each on 16 vCPUs (AMD EPYC, Intel Xeon).", "r²SCAN+rVV10 single point on a slab, with a search for lower electronic states (108 atoms): 227 s on 16 vCPUs (AMD EPYC).", "optB88-vdW single point on a slab, with a search for lower electronic states (108 atoms): 95 s on 16 vCPUs (Intel Xeon).", "RPBE single point on a slab, with a search for lower electronic states (108 atoms): 122 s on 16 vCPUs (Intel Xeon).", "rev-vdW-DF2 single point on a slab, with a search for lower electronic states (116 atoms): 283 s on 32 vCPUs (AMD EPYC).", "rev-vdW-DF2 force constants of an adsorbate by finite differences in the DFT code, 2 runs (116 atoms): 908 to 1,045 s each on 16 vCPUs (AMD EPYC).", "r²SCAN+rVV10 single point on a slab, with a search for lower electronic states (116 atoms): 1,416 s on 32 vCPUs (Intel Xeon).", "optB88-vdW single point on a slab, with a search for lower electronic states (116 atoms): 297 s on 32 vCPUs (Intel Xeon).", "RPBE single point on a slab, with a search for lower electronic states (116 atoms): 313 s on 32 vCPUs (Intel Xeon)."]}